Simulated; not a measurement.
{"formula": "LiAcVN3", "space_group": "Cmcm", "property": "electric field gradients and quadrupole couplings", "method": {"name": "r²SCAN", "program": "dft", "known_error": "In our tests on 74 crystals, 83 quadrupole couplings of various elements lay typically 10% from the measured ones, and within 25% four times in five, though small ones can be far off."}, "notes": ["The gradients are for atoms at rest. Vzz is the tensor's principal value of largest size. A coupling is the size of eQVzz/h, for the isotope's tabulated quadrupole moment Q (Stone, IAEA, INDC(NDS)-0833, 2021). A site's number counts its element's sites in the structure's order.", "We haven't compared a gradient at Ac with measurement, so the known error doesn't cover it.", "The values leave out spin–orbit coupling."], "structure": {"cell": {"a": 5.557, "b": 9.903, "c": 5.367}, "sites": [["Li", "4c", 0, 0.0678, 0.25], ["Ac", "4c", 0, 0.778, 0.25], ["V", "4c", 0, 0.4495, 0.25], ["N", "4c", 0, 0.2699, 0.25], ["N", "8e", 0.2669, 0, 0]], "relaxed_in": "r²SCAN", "starting_structure": "a calculated one from the Alexandria database"}, "values": {"sites": {"Li": {"Vzz_1e21_V_per_m2": 0.15, "asymmetry": 0.76, "isotope": "7Li", "quadrupole_coupling_size_MHz": 0.145, "highest_NQR_line_MHz": 0.079}, "Ac": {"Vzz_1e21_V_per_m2": 28.6, "asymmetry": 0.21}, "V": {"Vzz_1e21_V_per_m2": 3.97, "asymmetry": 0.7, "Vzz_axis": "along b (towards a neighbouring N)", "isotope": "51V", "quadrupole_coupling_size_MHz": 5.0, "highest_NQR_line_MHz": 1.02}, "N1": {"Vzz_1e21_V_per_m2": -0.51, "asymmetry": 0.71, "isotope": "14N", "quadrupole_coupling_size_MHz": 0.25, "highest_NQR_line_MHz": 0.232}, "N2": {"Vzz_1e21_V_per_m2": 1.64, "asymmetry": 0.01, "isotope": "14N", "quadrupole_coupling_size_MHz": 0.811, "highest_NQR_line_MHz": 0.611}}}, "ground_state": {"method": "r²SCAN", "program": "dft", "energy_above_hull_meV_per_atom": 28, "magnetic_order": "none"}, "notes_on_the_results": {"notes": ["By Löwdin's projections, V's d orbitals hold 3.49 electrons, and dxy + dx²−y² − (dxz + dyz)/2 − dz² is −0.14, with z along the axis of Vzz. These counts move charge from anions to cations, so they compare only between sites with like neighbours, and to about 0.03 electron. A positive imbalance makes Vzz more positive, but uneven p orbitals, which aren't counted, often outweigh it.", "The remaining notes are on the crystal's structure and ground state.", "At its size, the gap in r²SCAN is typically 20 to 40% too narrow, by our tests, and can be under half the real one."]}, "run_times": {"this_property": ["r²SCAN single point with electric field gradients (12 atoms, 256 k-points): 24 s on 4 vCPUs (Intel Xeon).", "r²SCAN single point (12 atoms, 256 k-points): 36 s on 4 vCPUs (Intel Xeon).", "Together these used 4.0 vCPU-minutes."]}}